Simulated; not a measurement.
{"formula": "Ca2MoF8", "space_group": "C2/m", "property": "effective masses", "method": {"name": "r²SCAN+U without spin–orbit coupling or phonons, as the bare bands' conductivity masses, averaged over each edge's carriers at 300 K", "program": "The DFT code and BoltzTraP2 26.3.1"}, "notes": ["A carrier's mass is the harmonic mean over directions.", "The distance to the next band is the least at one k-point, among the states within 0.1 eV of the edge.", "A density-of-states mass is that of one band with both spins which would hold as many carriers.", "The moments are held in their order, which a real crystal may have lost at 300 K. Another order, even of nearly the same energy, can halve or double a heavy mass.", "Values are capped at 50 mₑ. A heavier mass is only rough, and the interpolation's noise can make it far too light.", "These masses can depend strongly on the U, and with the same U two codes differed by a quarter in one of our tests. Real carriers in such a crystal may hop as small polarons, which are left out.", "Coordinates of k are in the reciprocal axes of the conventional cell.", "The remaining notes are on the crystal's structure and ground state.", "The gap in r²SCAN+U may be too narrow, but a U on Mo or W can also open a gap in a crystal that is really a metal.", "r²SCAN+U can choose the wrong magnetic order, or give one to a crystal that really has none."], "caution": "Some of these results are doubtful; see the notes after them.", "values": {"electron_mass_mₑ": 2.0, "electron_masses_by_direction_mₑ": {"along b": 0.66, "at 2° from a": "over 50", "at 2° from the normal to the ab plane": "over 50"}, "electron_density_of_states_mass_mₑ": 6.4, "effective_density_of_conduction_states_at_300_K_per_cm3": 4.1e+20, "conduction_bottom_at": "zone-boundary point k = (0.5, 0.5, 0)", "distance_to_the_next_conduction_band_of_its_spin_eV": 1.39, "distance_to_the_conduction_bottom_of_the_other_spin_eV": 0.93, "hole_mass_mₑ": 8.3, "hole_masses_by_direction_mₑ": {"at 2° from a": 5.7, "along b": 6.0, "at 2° from the normal to the ab plane": "over 50"}, "hole_density_of_states_mass_mₑ": 4.9, "effective_density_of_valence_states_at_300_K_per_cm3": 2.8e+20, "valence_top_at": "zone-boundary point k = (1, 0, 0)", "distance_to_the_next_valence_band_of_its_spin_eV": 0.19, "distance_to_the_valence_top_of_the_other_spin_eV": 1.54}, "structure": {"cell": {"a": 11.343, "b": 3.664, "c": 8.031, "beta": 105.85}, "sites": [["Ca", "4i", 0.2368, 0, 0.6888], ["Mo", "2a", 0, 0, 0], ["F", "4i", 0.0812, 0, 0.8103], ["F", "4i", 0.184, 0, 0.1275], ["F", "4i", 0.329, 0, 0.4687], ["F", "4i", 0.4497, 0, 0.8579]], "relaxed_in": "r²SCAN+U (U = 2.7 eV on Mo)", "starting_structure": "a calculated one from the Alexandria database"}, "ground_state": {"method": "r²SCAN+U", "program": "dft", "energy_above_hull_meV_per_atom": 71, "magnetic_order": "ferromagnetic", "kind_of_order_is_decided_in_this_method": false}, "notes_on_the_results": {"notes": ["Electrons, whose edge lies at the zone-boundary point k = (0.5, 0.5, 0): 0.66 mₑ along b, 2700 at 2° from a and 28000 at 2° from the normal to the ab plane, with a harmonic mean of 1.97. Their density-of-states mass, that of one band with both spins which would hold as many carriers as all their valleys do, is 6.45 mₑ. At the edge's own wavevector, the next band of its spin lies 1.51 eV higher. Among the states within 0.1 eV of the edge, that vertical distance falls to about 1.39 eV. The other spin's edge lies about 0.93 eV higher.", "Holes, whose edge lies at the zone-boundary point k = (1, 0, 0): 5.69 mₑ at 2° from a, 6.03 along b and 54 at 2° from the normal to the ab plane, with a harmonic mean of 8.33. Their density-of-states mass, that of one band with both spins which would hold as many carriers as all their valleys do, is 4.95 mₑ. At the edge's own wavevector, the next band of its spin lies 0.34 eV lower. Among the states within 0.1 eV of the edge, that vertical distance falls to about 0.19 eV. The other spin's edge lies about 1.54 eV lower.", "The remaining notes are on the crystal's structure and ground state.", "The magnetic order is undecided, since the lowest states are too close to rank with confidence.", "The gap depends on the order: in r²SCAN+U and on the same k-points, another state, with opposed spins and no net moment, has a gap that is 0.07 eV wider.", "A U works against bonds between atoms of Mo or W, and favours moments in their place. In this crystal, atoms of Mo or W have moments, and their polyhedra share edges or faces. Not all such neighbours really bond. But if these do, their moments, their couplings and the gap may be false, and a form with shorter bonds may be more stable."], "on_the_method": {"known_error": "We have no test on magnets or on bands as narrow as its holes', whose masses depend strongly on the functional and the U, and whose real carriers often hop as small polarons."}}, "run_times": {"this_property": ["r²SCAN+U single point with band energies, 5 runs (11 atoms, 240 k-points, spin-polarised): from 13 s (bands at 111 k-points) to 28 s (bands at 303 k-points) on 16 vCPUs (AMD EPYC), summing to 1.9 min.", "BoltzTraP2, band interpolation and Boltzmann transport (11 atoms, 3 bands, 636 irreducible k-points): 8 s on 4 vCPUs (AMD EPYC).", "Together these used 30 vCPU-minutes."]}}